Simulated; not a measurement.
{"formula": "C7H4N2F2", "space_group": "P-1", "property": "relaxed structure and formation energy", "method": {"name": "r²SCAN+rVV10", "program": "dft", "known_error": "On molecular and organic crystals with hydrogen in our tests, none with a Hubbard U, it put 14 formation energies 0.1 eV per atom below their measured enthalpies, and made volumes 5% too small, on average. Its competing phases and elements may have used any of our builds. Put on one zero, their energies agreed within 0.13 meV per atom in nine of ten, but about one magnetic run in fifty ended in another state."}, "notes": ["The hull is built from a list of measured and predicted phases of these elements, in the same method. Most of those were relaxed by a learned potential and then loosely by DFT, which in a few left the potential's cell as it was.", "The formation energy leaves out zero-point energy, which matters with so much hydrogen.", "The cohesive energy is relative to free atoms, and not to free molecules.", "An organic compound can lie far above the hull and still keep, since its bonds change only over high barriers.", "A label such as C1 counts that element's sites, in the structure's order.", "The formation energy is relative to graphite, H₂ molecules, N₂ molecules and F₂ molecules.", "Our list of phases has no other structure of this formula, so none was compared.", "In a crystal of molecules, the gap in r²SCAN+rVV10 was typically 35 to 45% narrower than by G₀W₀ in our tests."], "values": {"formation_energy_eV_per_atom": -0.218, "energy_above_hull_meV_per_atom": 361, "cohesive_energy_eV_per_atom": 5.2, "band_gap_eV": 3.43, "gap_is_direct": false, "least_direct_gap_eV": 3.46, "density_g_per_cm3": 1.64, "volume_Å3_per_atom": 10.43, "magnetic_order": "none", "dimensions_of_bonding": 0, "is_polar": false, "nearest_neighbours_Å": {"C–H": 1.08, "C–N": 1.16, "C–F": 1.37, "C–C": 1.39}, "neighbours": {"C1": "1 H at 1.08 Å, 1 N at 1.33 Å and 1 C at 1.39 Å (N–C–C 123°)", "C2": "3 C (2 at 1.40 and 1 at 1.43 Å)", "C3 and C4": "1 H at 1.08 Å and 2 C at 1.39 to 1.40 Å (C–C–C 117 to 118°)", "C5": "1 N at 1.16 Å and 1 C at 1.43 Å (N–C–C 179°)", "C6": "1 N at 1.33 Å and 2 C at 1.39 and 1.51 Å", "C7": "1 H at 1.09 Å, 2 F at 1.37 Å and 1 C at 1.51 Å", "H1, H2, H3 and H4": "1 C at 1.08 to 1.09 Å", "N1": "2 C at 1.33 Å (118° apart)", "N2": "1 C at 1.16 Å", "F1 and F2": "1 C at 1.37 Å"}, "lowest_mixture_of_other_formulas": [{"formula": "C", "share_of_atoms": 0.467}, {"formula": "NH4(HF)3F", "space_group": "R3c", "share_of_atoms": 0.267, "formation_energy_eV_per_atom": -1.365, "structure_is_from": "the Materials Project"}, {"formula": "NH4HF2", "space_group": "Pmna", "share_of_atoms": 0.178, "formation_energy_eV_per_atom": -1.183, "structure_is_from": "the Materials Project"}, {"formula": "N2", "space_group": "P4_2/mnm", "share_of_atoms": 0.089, "formation_energy_eV_per_atom": -0.047, "structure_is_from": "the Materials Project"}], "energy_above_that_mixture_meV_per_atom": 361}, "measured": ["Measured at 150 K: a = 4.054 Å, b = 6.684 Å, c = 13.040 Å, α = 104.00°, β = 97.33° and γ = 91.23° (Journal of the American Chemical Society, 2012; COD 4117358). The relaxed volume is 7.9% smaller. In the measured cell, the relaxed fractional coordinates put every atom but H within 0.08 Å of its measured place, and every H within 0.19 Å. A measured place of H is often rough, above all where it was found with X-rays, which hardly see H and put it too near the atom that it is bonded to.", "Measured: volume 11.32 Å³/atom (150 K, diffraction)."], "structure": {"cell": {"a": 3.879, "b": 6.536, "c": 12.813, "alpha": 103.44, "beta": 96.57, "gamma": 92.96}, "sites": [["C", "2i", -0.005, 0.3705, 0.178], ["C", "2i", 0.0673, 0.6384, 0.3423], ["C", "2i", 0.1168, 0.2311, 0.7124], ["C", "2i", 0.1236, 0.4347, 0.2872], ["C", "2i", 0.2038, 0.7143, 0.4536], ["C", "2i", 0.236, 0.3143, 0.8211], ["C", "2i", 0.4362, 0.1889, 0.8887], ["H", "2i", 0.0374, 0.2152, 0.1317], ["H", "2i", 0.1654, 0.0727, 0.6716], ["H", "2i", 0.2666, 0.3312, 0.3279], ["H", "2i", 0.3381, 0.7204, 0.0594], ["N", "2i", 0.1826, 0.508, 0.8755], ["N", "2i", 0.3203, 0.7754, 0.5434], ["F", "2i", 0.2225, 0.1224, 0.9549], ["F", "2i", 0.4639, 0.9892, 0.1762]], "relaxed_in": "r²SCAN+rVV10", "before_relaxation": {"source": "a measured one from the Crystallography Open Database", "space_group": "P-1", "cell": {"a": 4.054, "b": 6.684, "c": 13.04, "alpha": 104, "beta": 97.33, "gamma": 91.23}, "sites": [["C", "2i", 0.0085, 0.374, 0.1788], ["C", "2i", 0.0719, 0.6367, 0.3407], ["C", "2i", 0.1128, 0.2359, 0.713], ["C", "2i", 0.135, 0.4382, 0.286], ["C", "2i", 0.2029, 0.713, 0.4532], ["C", "2i", 0.2277, 0.3169, 0.8204], ["C", "2i", 0.426, 0.1938, 0.8876], ["H", "2i", 0.0511, 0.2387, 0.1411], ["H", "2i", 0.1577, 0.0996, 0.6774], ["H", "2i", 0.2606, 0.3496, 0.321], ["H", "2i", 0.3805, 0.7198, 0.0666], ["N", "2i", 0.1713, 0.5079, 0.8751], ["N", "2i", 0.3083, 0.7722, 0.5415], ["F", "2i", 0.2226, 0.1239, 0.9493], ["F", "2i", 0.4669, 0.9795, 0.177]]}}, "notes_on_the_results": {"notes": ["DFT reaches this structure both by itself and after a learned potential has taken the relaxation's first steps. No distortion of lower symmetry was looked for, except any that an order of spins or orbitals brings, so the crystal may be unstable against one.", "Its volume ends 8% smaller than in the measured structure from which it began. The calculation leaves out thermal and zero-point expansion.", "The strongest bonds, judged by their lengths, form separate C₇H₄N₂F₂ groups, and the shortest contact between those is H–F at 2.34 Å. Between atoms other than H it is F–F at 2.81 Å.", "No moments survive from a start with parallel spins.", "The band gap is indirect, from the zone-boundary point k = (0, 0, 0.5) to the zone-boundary point k = (0.5, 0, 0). The least direct gap lies at the zone-boundary point k = (0, 0.5, 0). Here k is in the reciprocal axes of the conventional cell."]}, "run_times": {"relaxation_and_ground_state": ["The learned potential PET-MAD, first guess at the structure, which DFT may not use (30 atoms): 30 s on 4 vCPUs (AMD EPYC).", "r²SCAN+rVV10 single point, 2 runs (30 atoms, 30 k-points, spin-polarised): 7 to 8 s each on 16 vCPUs (AMD EPYC).", "r²SCAN+rVV10 relaxation, 5 runs (30 atoms): from 9 s (36 k-points, 2 steps) to 23 s (30 k-points, 14 steps) on 16 vCPUs (AMD EPYC), summing to 72 s.", "r²SCAN+rVV10 single point with band energies, 2 runs (30 atoms, 36 k-points): 11 s (bands at 150 k-points) and 12 s (bands at 82 k-points) on 16 vCPUs (AMD EPYC).", "Together these used 31 vCPU-minutes."]}}